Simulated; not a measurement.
{"formula": "Pt3Sb", "space_group": "I4/mmm", "property": "surface energy and work function", "of": {"face": "(1 0 1)", "terminations": ["half a plane of Sb, with Pt at 0.52 Å beneath it as cut", "half a plane of Sb, with Pt at 0.44 Å beneath it as cut"]}, "method": {"name": "r²SCAN on a slab", "program": "dft", "known_error": "In our r²SCAN tests, work functions were 0.2 eV too low on average and up to 0.7 (37 faces of 16 crystals), and five elements' mean surface energies within 21% of measurement; compounds' are untested."}, "notes": ["The surface stress is rough: in our test on one face of a metal, it went from 0.8 to 1.9 N/m with the mesh and the thickness.", "The cut leaves half of one plane on each side, and a face that ends in a whole plane can have very different values.", "The cut breaks 28.6 Pt–Sb (2.79 to 3.06 Å) and 22.9 Pt–Pt (2.78 to 3.07 Å) bonds per nm², for the two new faces together.", "The slab's two sides differ, so its energy and stress are their means, and any pair of numbers is in the order of the terminations.", "The slab is bare and stoichiometric. A learned potential (PET-OMat) chose its cut and starting positions, from which r²SCAN relaxed it, with its middle held. A reconstruction may have been missed, and no other thickness was tried.", "The values leave out spin–orbit coupling."], "caution": "Some of these results are doubtful; see the notes after them.", "structure": {"cell": {"a": 3.951, "c": 17.229}, "sites": [["Pt", "4c", 0, 0.5, 0], ["Pt", "4d", 0, 0.5, 0.25], ["Pt", "4e", 0, 0, 0.1135], ["Sb", "4e", 0, 0, 0.3641]], "relaxed_in": "r²SCAN", "starting_structure": "a calculated one from the Materials Project", "slab": {"atoms": 48, "thickness_A": 11.6, "surface_cell": {"a": 7.9, "b": 9.06, "gamma": 102.6}}}, "values": {"mean_surface_energy_J_per_m2": 1.37, "work_function_eV": [4.71, 5.17], "mean_tensile_surface_stress_averaged_over_directions_N_per_m": 2.4, "outer_atoms_move_out_from_slab_middle_A": [{"Sb": -0.29}, {"Sb": -0.06}]}, "ground_state": {"method": "r²SCAN", "program": "dft", "energy_above_hull_meV_per_atom": 79, "magnetic_order": "none"}, "notes_on_the_results": {"notes": ["Relaxing forms new Pt–Pt bonds of 2.76 Å in place of severed ones.", "It moves Pt atoms by up to 1.2 Å, so the values are of a face that has rearranged, and may no longer end as it was cut.", "Relaxed in a learned potential, the crystal itself gains a little by distorting, which may have lowered this surface energy by up to 0.06 J/m².", "Another cut of this face gives 1.31 J/m², as the mean of its two sides.", "The remaining notes are on the crystal's structure and ground state.", "Spin–orbit coupling takes the ground state's density of states at the Fermi level from 0.13 to 0.18 per eV per atom."]}, "run_times": {"this_property": ["The learned potential PET-OMat, first guess at the structure, which DFT may not use (8 atoms): 9 s on 4 vCPUs (Intel Xeon).", "The learned potential PET-OMat, screening and relaxations of candidate slabs, 4 runs (at most 112 atoms): from 38 s (1 face) to 6.0 min (14 faces) on 16 vCPUs, summing to 9.7 min.", "r²SCAN relaxation in a fixed cell, 4 runs (cell with vacuum): from 40 s (32 atoms, 49 k-points, 4 steps) to 2.9 min (48 atoms, 20 k-points, 8 steps) on 16 vCPUs (AMD EPYC), summing to 6.5 min.", "r²SCAN single point, 5 runs: from 47 s (32 atoms, 100 k-points, cell with vacuum) to 2.9 min (48 atoms, 42 k-points, cell with vacuum) on 16 vCPUs, summing to 7.3 min.", "r²SCAN single point (8 atoms, 1,428 k-points): 1.9 min on 4 vCPUs (AMD EPYC).", "r²SCAN single point (8 atoms, 1,500 k-points): 1.8 min on 4 vCPUs (AMD EPYC).", "r²SCAN single point, 2 runs: 33 s (16 atoms, 800 k-points) and 52 s (32 atoms, 60 k-points, cell with vacuum) on 16 vCPUs (AMD EPYC).", "r²SCAN relaxation in a fixed cell (32 atoms, 28 k-points, cell with vacuum, 7 steps): 61 s on 16 vCPUs (AMD EPYC).", "Together these used 7.2 vCPU-hours.", "These runs were for 5 cuts of its faces together."]}}